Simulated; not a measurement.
{"formula": "Sc4PdInAl2", "space_group": "R-3m", "property": "relaxed structure and formation energy", "method": {"name": "r²SCAN", "program": "dft", "known_error": "On alloys and other crystals with few anions or none in our tests, it missed measured formation enthalpies by 0.05 eV per atom and volumes by 1.5% on average. Its competing phases and elements may have used any of our builds. Put on one zero, their energies agreed within 0.13 meV per atom in nine of ten, but about one magnetic run in fifty ended in another state."}, "notes": ["A learned potential took the relaxation's first steps, and DFT finished it. No distortion of lower symmetry was looked for, except any that an order of spins or orbitals brings, so the crystal may be unstable against one.", "The hull is built from a list of measured and predicted phases of these elements, in the same method. Most of those were relaxed by a learned potential and then loosely by DFT, which in a few left the potential's cell as it was.", "In our tests the cohesive energies of 22 transition metals missed by 0.4 eV per atom on average, and a compound carries its elements' errors in proportion.", "The states at the Fermi level are averaged over about 0.1 eV.", "A label such as Sc1 counts that element's sites, in the structure's order.", "Our list of phases has no other structure of this formula, so none was compared."], "structure": {"cell": {"a": 4.826, "c": 23.619}, "sites": [["Sc", "6c", 0, 0, 0.1195], ["Sc", "6c", 0, 0, 0.3709], ["Pd", "3a", 0, 0, 0], ["In", "3b", 0, 0, 0.5], ["Al", "6c", 0, 0, 0.2489]], "relaxed_in": "r²SCAN", "before_relaxation": {"source": "a calculated one from the Alexandria database", "space_group": "R-3m", "cell": {"a": 4.838, "c": 23.694}, "sites": [["Sc", "6c", 0, 0, 0.1196], ["Sc", "6c", 0, 0, 0.3712], ["Pd", "3a", 0, 0, 0], ["In", "3b", 0, 0, 0.5], ["Al", "6c", 0, 0, 0.2491]]}}, "values": {"formation_energy_eV_per_atom": -0.557, "energy_above_hull_meV_per_atom": 86, "cohesive_energy_eV_per_atom": 4.28, "band_gap_eV": 0.0, "states_at_fermi_level_per_eV_per_atom": 0.5, "unenhanced_sommerfeld_coefficient_mJ_per_K2_per_mol_of_atoms": 1.17, "density_g_per_cm3": 4.76, "volume_Å3_per_atom": 19.85, "magnetic_order": "none", "dimensions_of_bonding": 3, "is_polar": false, "nearest_neighbours_Å": {"Sc–Pd": 2.82, "Sc–Al": 2.88, "Sc–In": 3.0}, "neighbours": {"Sc1": "1 Pd at 2.82 Å, 4 Al (3 at 2.91 and 1 at 3.06 Å), 3 In at 3.00 Å and 6 Sc (3 at 3.39 and 3 at 3.57 Å)", "Sc2": "4 Al (1 at 2.88 and 3 at 3.00 Å), 3 Pd at 2.92 Å, 1 In at 3.05 Å and 6 Sc (3 at 3.30 and 3 at 3.39 Å)", "Pd": "8 Sc (2 at 2.82 and 6 at 2.92 Å) [cube]", "In": "8 Sc (6 at 3.00 and 2 at 3.05 Å) and 6 Al at 3.40 Å", "Al": "8 Sc at 2.88 to 3.06 Å and 3 In at 3.40 Å"}, "shortest_distances_of_other_pairs_Å": {"Pd–Al": 3.43}, "lowest_mixture_of_other_formulas": [{"formula": "Sc2In", "space_group": "P6_3/mmc", "share_of_atoms": 0.375, "formation_energy_eV_per_atom": -0.477, "structure_is_from": "the Materials Project"}, {"formula": "Sc11Pd4Al9", "space_group": "Cmmm", "share_of_atoms": 0.333, "formation_energy_eV_per_atom": -0.677, "structure_is_from": "Alexandria"}, {"formula": "Sc6Pd5Al7", "space_group": "P6_3/mcm", "share_of_atoms": 0.188, "formation_energy_eV_per_atom": -0.864, "structure_is_by_analogy": true}, {"formula": "Sc2PdAl3", "space_group": "P6_3/mmc", "share_of_atoms": 0.104, "formation_energy_eV_per_atom": -0.743, "structure_is_from": "OQMD"}], "energy_above_that_mixture_meV_per_atom": 86}, "notes_on_the_results": {"notes": ["The formation energy is relative to hcp Sc (ferromagnetic in r²SCAN, unlike the real metal; the moments lower that metal by about 40 meV per Sc atom), fcc Pd (ferromagnetic in r²SCAN, unlike the real metal; the moments lower that metal by about 10 meV per Pd atom), tetragonal In and fcc Al.", "No lower state came from starting with parallel or opposed spins."]}, "run_times": {"relaxation_and_ground_state": ["The learned potential PET-MAD, first guess at the structure, which DFT may not use (8 atoms): 12 s on 4 vCPUs (AMD EPYC).", "r²SCAN single point, 9 runs (8 atoms): from 7 s (64 k-points, spin-polarised) to 13 s (500 k-points) on 4 vCPUs (AMD EPYC), summing to 88 s.", "r²SCAN single point, 2 runs (16 atoms, 121 k-points, spin-polarised, light settings): 10 s each on 16 vCPUs (AMD EPYC).", "r²SCAN relaxation (8 atoms, 256 k-points, 5 steps): 16 s on 4 vCPUs (AMD EPYC).", "r²SCAN single point with band energies (8 atoms, 256 k-points, bands at 154 k-points): 7 s on 16 vCPUs (AMD EPYC).", "Together these used 15 vCPU-minutes."]}}